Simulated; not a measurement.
{"step": "Al(C2H5)2* → Al(C2H5)* + C2H5*", "face": "RuAl(100)", "about": "Part of a network of reactions for the thermal atomic layer deposition of RuAl on itself. The slab was cut from the crystal at rev-vdW-DF2's lattice (a = 2.993 Å), and is 8.8 Å thick, with its lowest 57% of atoms held and Al outermost. In rev-vdW-DF2 it had the lowest surface energy of 8 endings of 5 low-index faces that aren't polar, each in its smallest cell, at chemical potentials midway between those of the film's equilibria with its two neighbouring solids. In rev-vdW-DF2's tests of this slab with Cl, CO and an adatom, a finer k-mesh than the energies' moved an energy of adsorption by up to 0.02 eV (0.9%), a wider cell (where the site was the same) by 0.02 eV (0.9%), and more held layers by 0.02 eV (1.2%), where the percentages are of those energies' mean size.", "method": "Plane-wave PAW DFT in our DFT code. rev-vdW-DF2 made the structures and vibrations, from starts that learned potentials proposed, and r²SCAN+rVV10, optB88-vdW and RPBE are single points on those structures. optB88-vdW is close kin to rev-vdW-DF2, so their agreement shows little, and RPBE has no dispersion, so it binds large fragments too weakly. A star marks what is adsorbed. Each fragment is alone in its cell on a clean face, where a film that grows is crowded and rough. Energies are electronic, with no zero-point energy unless they say so. The slab is Al48Ru36, with its lowest 48 atoms held, in a cell of 1.07 nm² by 27.5 Å, with a dipole correction. Its k-mesh is 2×2 shifted for structures and 3×3 for energies, which are extrapolated from a Gaussian smearing of 0.2 eV. Each energy had a search for lower electronic states. rev-vdW-DF2's also tested for a magnet, and the other methods have spin only where it found one. Wavenumbers are with the slab held still, so by the reduced mass the stretch of a bond to one of its atoms is too low, by up to about half where that atom is much the lighter. Reactants and products are each at their lowest found, and apart, from runs that aren't among those timed here. Atoms count as bonded within 1.22 times the sum of their covalent radii plus 0.1 Å, and hollows of different stacking aren't told apart.", "search": "The learned potential PET-MAD began 18 scans and 40 guesses with the bonds half made, and refined the lowest, which it also tried at 24 other places. Another learned potential climbed from 32 copies of the lowest tops. DFT tried 5 of the lowest paths, and a lower one may exist. Moves between sites and conformers are taken to be faster than the step. One calculator jumped between all these structures, which is the likely cause of any warning on its trajectory's energy.", "known_errors": ["Against 15 barriers of small molecules on Ru, Rh, Ir and NiAl, derived from measurements (three are those of functionals that match molecular beams, one of them RPBE), the mean absolute error was 0.41 eV (46% of the mean size) in rev-vdW-DF2, 0.50 (55%) in r²SCAN+rVV10, 0.35 (39%) in optB88-vdW and 0.16 (18%) in RPBE. On average rev-vdW-DF2 put the 7 from the gas 0.56 eV (77%) too low, the 5 splittings on the surface 0.29 eV (31%) too low and the 3 recombinations 0.28 eV (22%) too high. In rev-vdW-DF2, 29 differences between them of over 0.2 eV (0.87 on average) were 58% off, and 86% had the right sign. So rev-vdW-DF2 missed our pass mark (0.2 eV and 25%, with differences under 50% off and 85% right in sign). RPBE met it. Trends between faces are barely tested. No measured case had a halogen, a precursor or a large ligand, or was on Mo or a silicide.", "In all 26 whole reactions that were checked against tabulated enthalpies (of metal halides, carbonyls and RuO₄), all four methods put the way from the gaseous precursor to the film too far uphill, by a mean 1.6 to 1.9 eV a molecule (47% to 57% of the mean size). Their spread doesn't show this error, and how it's shared among the steps is unknown.", "A random 162 steps were searched again on PET-MAD alone, about three times as hard and from another seed. In rev-vdW-DF2 its top was over 0.1 eV lower (about 14% of a typical barrier) in 24, and that much higher in 11. Only 10 of the lower ones were converged saddles that lead to the products, and those were at most 0.5 eV lower.", "As a test of the program alone, VASP made r²SCAN+rVV10 single points on the same structures for 1099 steps of smaller fragments without spin. Its barriers differed from our DFT code's by a mean 0.004 eV (0.6% of their mean size), and by at most 0.03."], "outcome": "The top is a saddle that was converged on DFT's forces, with a negative curvature along its mode. DFT relaxations from its two sides gave the structures before and after it. Those could stop at 0.05 eV/Å, so either may be a shelf and no true minimum.", "top_above_the_reactants_eV": {"rev-vdW-DF2": 0.5, "r²SCAN+rVV10": 0.82, "optB88-vdW": 0.45, "RPBE": 0.63, "range": "0.37 eV, 62% of their mean size (0.37 eV without RPBE)"}, "reaction_energy_eV": {"rev-vdW-DF2": 0.24, "r²SCAN+rVV10": 0.53, "optB88-vdW": 0.23, "RPBE": 0.19, "range": "0.34 eV, 114% of their mean size (0.30 eV without RPBE)", "signs": "agree"}, "rates": {"about": "By transition-state theory, at kT/h over the highest in free energy of the top and the two sides, with no tunnelling, diffusion or count of equivalent paths. Where two fragments meet, a constant is per site, and is to be multiplied by both coverages. The adsorbate's atoms vibrate harmonically on a rigid slab, with imaginary modes and those under 50 cm⁻¹ raised to that, which understates the entropy of what is loosely bound.", "°C": [200, 300, 400], "forward": {"rev-vdW-DF2_zero_point_change_to_the_top_eV": -0.05, "rev-vdW-DF2_prefactor_over_the_top_at_300_°C_per_s": "2.5e+12", "log10_rate_constant_per_s": {"rev-vdW-DF2": [7.5, 8.4, 9.0], "r²SCAN+rVV10": [4.1, 5.6, 6.6], "optB88-vdW": [8.0, 8.8, 9.4], "RPBE": [6.2, 7.3, 8.1], "range": [3.9, 3.2, 2.8], "range_without_RPBE": [3.9, 3.2, 2.8]}}, "backward": {"rev-vdW-DF2_zero_point_change_to_the_top_eV": -0.01, "rev-vdW-DF2_prefactor_over_the_top_at_300_°C_per_s": "1.4e+12", "log10_rate_constant_per_s": {"rev-vdW-DF2": [9.4, 9.9, 10.2], "r²SCAN+rVV10": [9.1, 9.7, 10.0], "optB88-vdW": [9.9, 10.3, 10.6], "RPBE": [7.5, 8.3, 8.9], "range": [2.4, 2.0, 1.7], "range_without_RPBE": [0.8, 0.6, 0.6]}}}, "in_rev-vdW-DF2": {"apart": {"Al(C2H5)2*": "Al to 4 Al and 1 Ru; C to 1 Al", "Al(C2H5)*": "Al to 4 Al and 1 Ru; C to 1 Al", "C2H5*": "C to 1 Al"}, "along_the_path": {"before": {"eV_against_the_top_on_the_structures_mesh": -0.48, "parting_Al1–C2_Å": 2.13, "bonded": "Al to 4 Al and 1 Ru; C to 1 Al"}, "top": {"eV_against_the_top_on_the_structures_mesh": 0.0, "parting_Al1–C2_Å": 3.59, "bonded": "Al to 2 Al; C to 1 Al"}, "after": {"eV_against_the_top_on_the_structures_mesh": -0.24, "parting_Al1–C2_Å": 4.99, "bonded": "Al to 4 Al and 1 Ru; C to 1 Al (×2)"}}, "at_the_top": {"bonds_to_the_slab_Å": {"Al1–Al(s)": [2.52, 2.8], "C2–Al(s)": [2.03]}, "own_bonds_Å": {"C2–C5": 1.53, "Al1–C9": 2.06, "C9–C12": 1.53}, "bader_charge_e": -1.19, "bader_charges_e": {"Al1": 0.45, "C2": -0.61, "C5": 0.01, "C9": -0.74, "C12": 0.02}, "work_function_eV": {"clean": 3.36, "with_it": 3.56}, "largest_move_of_a_slab_atom_Å": 0.31, "wavenumbers_cm-1": "28i 57 69 86 109 124 142 148 163 192 221 226 256 429 504 552 559 859 868 906 928 968 979 1138 1154 1183 1193 1339 1353 1369 1380 1411 1433 1434 1442 2812 2827 2864 2872 2894 2920 2926 2943 2948 2976", "structure_Å": "Al1 0.00 0.00 2.18; C2 -0.21 -3.58 2.33; H3 -1.12 -4.15 2.58; H4 -0.37 -2.59 2.81; C5 1.00 -4.26 2.98; H6 0.92 -4.37 4.07; H7 1.94 -3.72 2.77; H8 1.13 -5.29 2.58; C9 1.85 -0.72 2.74; H10 1.53 -1.40 3.54; H11 2.52 -1.36 2.12; C12 2.67 0.44 3.32; H13 2.08 1.08 3.99; H14 3.07 1.10 2.52; H15 3.54 0.08 3.89; Al(s) -1.08 0.83 0.07; Al(s) 1.57 -0.92 0.06; Al(s) -0.16 -3.39 0.31"}}, "run_times": ["a search for a fragment's poses with the learned potential PET-MAD (99 atoms): 792 s on 16 vCPUs (AMD EPYC).", "a search for a step's saddles with the learned potential PET-MAD (99 atoms): 2,669 s on 16 vCPUs (AMD EPYC).", "rev-vdW-DF2 search for a saddle and its ends in our DFT code, with the learned potential PET-MAD choosing the steps, 2 runs (99 atoms): 571 to 4,461 s each on 16 vCPUs (AMD EPYC).", "rev-vdW-DF2 relaxation of a slab in our DFT code (84 atoms): 28 s on 16 vCPUs (AMD EPYC).", "rev-vdW-DF2 single point on a slab in our DFT code, with a search for lower electronic states, 3 runs (84 to 99 atoms): 16 to 336 s each on 16 vCPUs (AMD EPYC).", "r²SCAN+rVV10 single point on a slab in our DFT code, with a search for lower electronic states, 2 runs (84 to 99 atoms): 105 to 153 s each on 16 vCPUs (AMD EPYC).", "optB88-vdW single point on a slab in our DFT code, with a search for lower electronic states, 2 runs (84 to 99 atoms): 30 to 74 s each on 16 vCPUs (AMD EPYC).", "RPBE single point on a slab in our DFT code, with a search for lower electronic states, 2 runs (84 to 99 atoms): 25 to 55 s each on 16 vCPUs (AMD EPYC).", "searches for saddles and their ends with a learned potential, and not DFT (99 atoms): 11 s on one shared H100.", "rev-vdW-DF2 force constants of an adsorbate by finite differences in our DFT code, 3 runs (99 atoms): 466 to 557 s each on 16 vCPUs (AMD EPYC)."]}